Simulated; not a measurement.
{"series": "Capture at the levels of Ag_Mg in rock-salt MgO", "what_changes": "the charge", "about": "These values are gathered from the members' own records, and the series may have further members that aren't given here. A pair of members is compared in the methods that have both. The methods disagree on it if two put it in opposite orders, each by more than any stated margin, and it's otherwise too close to tell if one is within that margin. Signs are counted likewise. A percentage is null where the mean size is within the margin. Agreement between methods doesn't show that they're right.", "quantities": [{"quantity": "the level above the valence band, in eV", "methods_and_checks": ["DFT, in supercells of 120 to 224 sites, with the screened hybrid HSE06, r²SCAN with 1/ε∞ of exact exchange (DD-r²SCAN), the middle-range hybrid HISS and plain r²SCAN. Each has its own band edges and its own curves, along the line between the two charges' minima. A small v is a vacancy. HSE06's levels passed their lab check, missing 55 measured ones, mostly in Si, Ge and GaN, by 0.13 eV on average (10% of the gap), while HISS's and r²SCAN's failed it. HSE06's differences within a host missed by 0.14 eV, nearly their own mean size, its only three in oxides were about 0.4 eV too shallow, and no gate oxide or silicon nitride was checked."], "members": [{"member": "(+2/+1)", "note": "Its own record has further notes. It's outside the gap in r²SCAN.", "HSE06": 0.35, "DD-r²SCAN": 1.03, "HISS": 0.65, "r²SCAN": -0.15}, {"member": "(+1/0)", "HSE06": 1.64, "DD-r²SCAN": 2.55, "HISS": 2.02, "r²SCAN": 1.16}, {"member": "(0/-1)", "HSE06": 2.64, "DD-r²SCAN": 3.64, "HISS": 3.19, "r²SCAN": 2.08}], "agreement": {"margin": 0.03, "all methods": {"on_each_pair's_order": {"agree": 3, "disagree": 0}}, "DD-r²SCAN against HSE06": {"on_each_member's_sign": {"agree": 3, "disagree": 0}, "on_each_pair's_order": {"agree": 3, "disagree": 0}, "mean_difference": 0.863, "mean_absolute_difference_as_percent_of_the_mean_size": 55.9, "mean_absolute_difference_in_changes_between_members_as_percent_of_their_mean_size": 14.0}, "HISS against HSE06": {"on_each_member's_sign": {"agree": 3, "disagree": 0}, "on_each_pair's_order": {"agree": 3, "disagree": 0}, "mean_difference": 0.41, "mean_absolute_difference_as_percent_of_the_mean_size": 26.6, "mean_absolute_difference_in_changes_between_members_as_percent_of_their_mean_size": 10.9}, "r²SCAN against HSE06": {"on_each_pair's_order": {"agree": 3, "disagree": 0}, "mean_difference": -0.513, "mean_absolute_difference_as_percent_of_the_mean_size": 33.3, "mean_absolute_difference_in_changes_between_members_as_percent_of_their_mean_size": 3.5}}}, {"quantity": "the mean of the two charges' relaxation energies, in eV", "methods_and_checks": ["DFT, in supercells of 120 to 224 sites, with the screened hybrid HSE06, r²SCAN with 1/ε∞ of exact exchange (DD-r²SCAN), the middle-range hybrid HISS and plain r²SCAN. Each has its own band edges and its own curves, along the line between the two charges' minima. A small v is a vacancy. These missed their lab check: 20 in HSE06, mostly in GaN, were too large by 0.17 eV on average (53% of their mean), as an offset and not a factor, though changes within a host were good to 28%."], "members": [{"member": "(+2/+1)", "note": "Its own record has further notes. r²SCAN's rests on an extended curve.", "HSE06": 1.19, "DD-r²SCAN": 1.31, "HISS": 1.33, "r²SCAN": 0.98}, {"member": "(+1/0)", "HSE06": 1.13, "DD-r²SCAN": 1.22, "HISS": 1.23, "r²SCAN": 1.04}, {"member": "(0/-1)", "HSE06": 1.28, "DD-r²SCAN": 1.39, "HISS": 1.41, "r²SCAN": 1.16}], "agreement": {"margin": 0.03, "all methods": {"on_each_member's_sign": {"agree": 3, "disagree": 0}}, "DD-r²SCAN against HSE06": {"on_each_member's_sign": {"agree": 3, "disagree": 0}, "on_each_pair's_order": {"agree": 3, "disagree": 0}, "mean_difference": 0.107, "mean_absolute_difference_as_percent_of_the_mean_size": 8.9, "mean_absolute_difference_in_changes_between_members_as_percent_of_their_mean_size": 20.0}, "HISS against HSE06": {"on_each_member's_sign": {"agree": 3, "disagree": 0}, "on_each_pair's_order": {"agree": 3, "disagree": 0}, "mean_difference": 0.123, "mean_absolute_difference_as_percent_of_the_mean_size": 10.3, "mean_absolute_difference_in_changes_between_members_as_percent_of_their_mean_size": 26.7}, "r²SCAN against HSE06": {"on_each_member's_sign": {"agree": 3, "disagree": 0}, "mean_absolute_difference_as_percent_of_the_mean_size": 11.7, "mean_absolute_difference_in_changes_between_members_as_percent_of_their_mean_size": 80.0}}}, {"quantity": "the classical barrier to capturing a hole, in eV, where the level is in the gap and the curves give one under 2.5", "methods_and_checks": ["DFT, in supercells of 120 to 224 sites, with the screened hybrid HSE06, r²SCAN with 1/ε∞ of exact exchange (DD-r²SCAN), the middle-range hybrid HISS and plain r²SCAN. Each has its own band edges and its own curves, along the line between the two charges' minima. A small v is a vacancy. These missed their lab check: half of 16 in HSE06 were 0.12 to 2.3 eV where the measured activation energy is under 0.09, so a high one doesn't show that the real capture is slow."], "members": [{"member": "(+2/+1)", "note": "Its own record has further notes. DD-r²SCAN's rests on an extended curve.", "DD-r²SCAN": 0.01, "HISS": 0.08}, {"member": "(+1/0)", "note": "r²SCAN's rests on an extended curve.", "HSE06": 0.09, "r²SCAN": 0.01}, {"member": "(0/-1)", "note": "HSE06's, DD-r²SCAN's, HISS's and r²SCAN's rest on an extended curve."}]}]}